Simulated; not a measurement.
{"material": "ZrO2 with Sn on 3.12% of the cation sites and uncompensated vacancies on 3.12% of the O sites, stress-free", "series": ["ZrO2 with 1 Sn on cation sites and n uncompensated anion vacancies, in a cell of 32 formula units, stress-free: the number n changes", "ZrO2 with 1 X on cation sites and 2 uncompensated anion vacancies, in a cell of 32 formula units, stress-free: the element X changes", "ZrO2 with n Sn on cation sites and 2 uncompensated anion vacancies, in a cell of 32 formula units, stress-free: the number n changes"], "method": "Plane-wave PAW DFT in our DFT code, with static nuclei, in a neutral periodic cell of 32 formula units, Zr31SnO62. Structures were searched with the learned potential PET-MAD, which also proposed the steps, and relaxed on r²SCAN+rVV10's forces at the k-point (¼, ¼, ¼). Values in r²SCAN, PBEsol and LDA are each relaxed again in that functional, on its own lattice, and HSE06's are single points on the r²SCAN+rVV10 structures. Energies, gaps and charges are taken on four k-points that include Γ, after a search for lower electronic states, which also tries spin in the main method, and in the others if the gap is narrow. A gap is between the last filled and the first empty level there, a defect's included. The smooth cutoff is centred at 570 eV, or 510 eV in HSE06. The cell's edges are free and its angles held. The polar phase's long axis is a, its polar and spacer layers alternate along b, and its polar axis is c. Space groups are those of the pure oxides. The starting state was tested for a plateau by relaxing its atoms further, towards 0.001 eV/Å, and then its cell if they moved, and any fall of over 0.5 meV per formula unit was kept. The reversed states and any minimum on a route weren't tested so. The cations are in one fixed quasi-random arrangement. Coordinations are Hoppe's effective ones, with their weighted bond lengths. The dopants' and vacancies' sites aren't searched again in the reversed state, so it can differ in energy. Uniform reversal is a climbing elastic band on which the rows of anions along c are held in step, as is the ions' net shift along a and b. The atoms are otherwise free. A barrier is its top over the starting state. That top wasn't tested for a second unstable direction, so a lower way may lie beside it. The polarisation is half the charge that a reversal moves along c, by Berry phases. Those phases, and the images' and the reversed state's energies, are at (¼, ¼, ¼). The steepest slope is the field along c at which the band's own path would run downhill throughout. Nothing is relaxed in a field, so it only estimates the intrinsic coercive field. Real films switch by nuclei and moving walls, at lower fields.", "known_errors": ["The checks against measurements give mean differences, for r²SCAN+rVV10 unless another method is named. Our marks were set beforehand. A value's is in brackets, and changes between compositions or stresses have to be within 50% of their size, with 80% going the right way.", "The polarisation by the tetragonal route, against spontaneous ones inferred from Y-doped HfO2 films: 12% off on 3 values (mark 20%). This met our marks.", "That polarisation, against √3 times the remanent one of (111) HfO2 films with Ce, Y or Zr: 2.1 times as large on 5 values (mark 20%); the changes are 46% off; 2 of 2 go the right way. This missed our marks. A remanent value counts only the part of a film that is polar and switches.", "The steepest slope of a uniform reversal's energy against its polarisation, on the route where it's least, against the coercive fields along c of (111) HfO2 films with Ce, Y or Zr: 7.7 times as large on 5 values (mark 50%). This missed our marks. Films switch by nuclei and moving walls.", "Barriers have no measured values. Other dopants weren't checked, nor the effects of vacancies or strain.", "VASP's r²SCAN+rVV10 differs by 4% on 22 barriers (of 74 meV per formula unit on average).", "In undoped crystals, on 24 barriers (of 106 meV per formula unit on average), the differences from the RPA are 5% for r²SCAN+rVV10, 7% for r²SCAN, 5% for PBEsol, 9% for LDA and 12% for HSE06.", "The free path is searched twice, the second time harder, and the lower sound one is kept. ", "Our DFT code warns that the Berry phases' mesh is coarse, but 2×2×4 k-points changed 15 polarisations by 0.3% at most.", "Another quasi-random arrangement of the dopants changed 48 uniform barriers by 11% on average, and 37 meV per formula unit at most."], "starting_state": {"r²SCAN+rVV10": {"a_b_c_A": [5.281, 5.055, 5.09], "volume_per_cation_site_A3": 33.97, "by_element": {"Sn": {"coordination": 5.0, "bond_A": 2.47, "bader_charge_e": 0.59}, "Zr": {"coordination": 6.5, "bond_A": 2.14, "bader_charge_e": 2.67}, "O": {"coordination": 3.3, "bond_A": 2.141, "bader_charge_e": -1.35}}, "mean_anion_shifts_from_fluorite_A": {"tetragonal_along_a": 0.363, "polar_along_c": 0.279, "antipolar_along_c": 0.286}}, "gap_eV": {"r²SCAN+rVV10": 1.82, "HSE06": 2.28}}, "uniform_reversal": {"by the tetragonal structure": {"motion": "The threefold oxygens go back through their fluorite sites, and the same layers end polar.", "no_band_to_a_reversed_state": "In r²SCAN+rVV10 the reversed state relaxed to a structure nearer to the tetragonal phase. It ended 0.13 Å rms from the pure tetragonal phase, with 0 atoms over 0.7 Å from its sites, and 6% of the way to the antipolar phase.", "barrier_to_the_tetragonal_phase_meV_per_formula_unit": {"r²SCAN+rVV10": 25.7, "HSE06": 24.0}, "r²SCAN+rVV10": {"tetragonal_minimum": "yes", "anions'_mean_travel_against_the_cations_A": 0.28, "effective_charge_of_an_anion_over_that_travel_e": -2.03, "images": {"charge_switched_uC_per_cm2": [0.0, 6.0, 12.4, 18.7, 25.4, 37.6, 51.8], "energy_meV_per_formula_unit": [0.0, 4.3, 14.0, 22.3, 25.6, 16.9, 7.1], "largest_force_left_eV_per_A": 0.07}}, "top": {"r²SCAN+rVV10": {"a_b_c_A": [5.251, 5.09, 5.099], "volume_per_cation_site_A3": 34.07, "by_element": {"Sn": {"coordination": 4.1, "bond_A": 2.378, "bader_charge_e": 0.56}, "Zr": {"coordination": 6.2, "bond_A": 2.132, "bader_charge_e": 2.68}, "O": {"coordination": 3.2, "bond_A": 2.135, "bader_charge_e": -1.35}}, "mean_anion_shifts_from_fluorite_A": {"tetragonal_along_a": 0.32, "polar_along_c": 0.134, "antipolar_along_c": 0.112}}, "gap_eV": {"r²SCAN+rVV10": 1.99, "HSE06": 2.49}}}, "with the layers changing roles": {"motion": "The spacer layers turn polar as the polar ones turn into spacers. Halfway is the Pbcn structure, or the tetragonal one where the antipolar shift vanishes.", "barrier_meV_per_formula_unit": {"r²SCAN+rVV10": 30.7, "r²SCAN": 29.4, "PBEsol": 30.8, "LDA": 28.0, "HSE06": 29.5}, "polarisation_uC_per_cm2": {"r²SCAN+rVV10": 51.5, "r²SCAN": 49.0, "PBEsol": 52.3, "LDA": 54.5}, "steepest_slope_as_a_field_there_and_back_MV_per_cm": {"r²SCAN+rVV10": [8.3, 8.3], "r²SCAN": [7.8, 8.0], "PBEsol": [8.5, 8.3], "LDA": [8.0, 8.1]}, "reversed_state's_energy_meV_per_formula_unit": {"r²SCAN+rVV10": -0.1, "r²SCAN": -0.1, "PBEsol": -0.1, "LDA": -0.1}, "antipolar_shift_near_halfway_A": {"r²SCAN+rVV10": 0.02, "r²SCAN": 0.02, "PBEsol": 0.02, "LDA": 0.02}, "r²SCAN+rVV10": {"anions'_mean_travel_against_the_cations_A": 0.556, "effective_charge_of_an_anion_over_that_travel_e": -2.03, "images": {"charge_switched_uC_per_cm2": [0.0, 8.4, 15.8, 23.0, 28.2, 39.3, 51.5, 63.7, 75.5, 80.6, 87.3, 94.8, 103.1], "energy_meV_per_formula_unit": [0.0, 7.8, 20.6, 29.0, 30.6, 25.8, 21.2, 25.7, 30.5, 28.7, 20.7, 7.7, -0.1], "largest_force_left_eV_per_A": 0.07}}, "top": {"r²SCAN+rVV10": {"a_b_c_A": [5.251, 5.09, 5.096], "volume_per_cation_site_A3": 34.05, "by_element": {"Sn": {"coordination": 5.0, "bond_A": 2.438, "bader_charge_e": 0.6}, "Zr": {"coordination": 6.2, "bond_A": 2.133, "bader_charge_e": 2.68}, "O": {"coordination": 3.2, "bond_A": 2.135, "bader_charge_e": -1.35}}, "mean_anion_shifts_from_fluorite_A": {"tetragonal_along_a": 0.314, "polar_along_c": 0.118, "antipolar_along_c": 0.1}}, "gap_eV": {"r²SCAN+rVV10": 1.95, "HSE06": 2.43}}}, "across the cation planes": {"motion": "The threefold oxygens go on through a plane of cations, by the Pbcm structure. That moves charge the opposite way to the other two routes.", "barrier_meV_per_formula_unit": {"r²SCAN+rVV10": 116.9, "r²SCAN": 131.4, "PBEsol": 120.6, "LDA": 114.0, "HSE06": 151.9}, "polarisation_uC_per_cm2": {"r²SCAN+rVV10": 66.0, "r²SCAN": 67.9, "PBEsol": 65.6, "LDA": 65.3}, "steepest_slope_as_a_field_there_and_back_MV_per_cm": {"r²SCAN+rVV10": [12.6, 11.1], "r²SCAN": [13.5, 12.1], "PBEsol": [13.3, 11.8], "LDA": [13.1, 11.4]}, "reversed_state's_energy_meV_per_formula_unit": {"r²SCAN+rVV10": 12.6, "r²SCAN": 14.7, "PBEsol": 14.3, "LDA": 12.6}, "r²SCAN+rVV10": {"anions'_mean_travel_against_the_cations_A": 0.694, "effective_charge_of_an_anion_over_that_travel_e": -2.08, "images": {"charge_switched_uC_per_cm2": [0.0, 7.8, 18.4, 32.3, 48.5, 66.4, 79.4, 92.0, 103.4, 113.1, 120.6, 126.8, 132.0], "energy_meV_per_formula_unit": [0.0, 6.3, 27.4, 63.6, 101.0, 117.0, 108.7, 87.4, 61.4, 39.1, 24.3, 15.6, 12.6], "largest_force_left_eV_per_A": 0.07}}, "top": {"r²SCAN+rVV10": {"a_b_c_A": [5.301, 5.001, 4.975], "volume_per_cation_site_A3": 32.97, "by_element": {"Sn": {"coordination": 3.9, "bond_A": 2.378, "bader_charge_e": 0.62}, "Zr": {"coordination": 6.0, "bond_A": 2.126, "bader_charge_e": 2.66}, "O": {"coordination": 3.1, "bond_A": 2.116, "bader_charge_e": -1.34}}, "mean_anion_shifts_from_fluorite_A": {"tetragonal_along_a": 0.375, "polar_along_c": 0.613, "antipolar_along_c": 0.62}}, "gap_eV": {"r²SCAN+rVV10": 1.79, "HSE06": 2.26}}}}, "easiest_uniform_route": {"r²SCAN+rVV10": "with the layers changing roles", "r²SCAN": "with the layers changing roles", "PBEsol": "with the layers changing roles", "LDA": "with the layers changing roles", "HSE06": "with the layers changing roles"}, "lowest_free_path_found": {"no_result": "PET-MAD would relax an uncompensated vacancy as a charged one, so it searched for a free path with those filled. "}, "changes": {"from": "ZrO2 with Sn on 3.12% of the cation sites, stress-free", "the barrier to uniform reversal with the layers changing roles, in meV per formula unit": "Not compared, as the two cases' bands pass by different structures halfway.", "the barrier to uniform reversal across the cation planes, in meV per formula unit": {"r²SCAN+rVV10": -12.5, "r²SCAN": -11.6, "PBEsol": -14.3, "LDA": -16.6, "HSE06": -12.2, "methods_agree_on_the_sign": "yes"}, "the polarisation that reverses across the cation planes, in μC/cm²": {"r²SCAN+rVV10": -1.4, "r²SCAN": -1.3, "PBEsol": -1.6, "LDA": -1.5, "methods_agree_on_the_sign": "yes"}}, "r²SCAN+rVV10_structure_at_the_top_with_the_layers_changing_roles": {"cell_A": [[10.501, 0.0, 0.0], [0.0, 10.179, 0.0], [0.0, 0.0, 10.192]], "fractional_positions": {"Sn": "0.9758 0.0022 0.0144", "Zr": "0.0108 0.0087 0.5072; 0.9999 0.2439 0.2511; 0.9934 0.2522 0.7650; 0.0103 0.5075 0.0099; 0.0070 0.5038 0.5087; 0.9935 0.7460 0.2579; 0.0020 0.7527 0.7624; 0.2435 0.0033 0.2584; 0.2368 0.0079 0.7598; 0.2584 0.2446 0.0069; 0.2578 0.2483 0.5068; 0.2445 0.5052 0.2573; 0.2413 0.5042 0.7600; 0.2622 0.7496 0.0098; 0.2599 0.7485 0.5100; 0.5115 0.0030 0.0109; 0.5028 0.0034 0.5125; 0.4971 0.2461 0.2636; 0.4918 0.2512 0.7562; 0.5036 0.5024 0.0096; 0.5071 0.5026 0.5119; 0.4949 0.7430 0.2639; 0.4939 0.7482 0.7568; 0.7430 0.9917 0.2686; 0.7434 0.0143 0.7562; 0.7440 0.2569 0.0086; 0.7637 0.2468 0.5065; 0.7484 0.4963 0.2630; 0.7507 0.5094 0.7630; 0.7431 0.7461 0.0199; 0.7633 0.7470 0.5160", "O": "0.1558 0.1440 0.1437; 0.1065 0.1377 0.3851; 0.1449 0.1396 0.6326; 0.1025 0.1320 0.8832; 0.0894 0.3941 0.1560; 0.1665 0.3952 0.4078; 0.0876 0.3956 0.6576; 0.1584 0.3843 0.9036; 0.1465 0.6371 0.1362; 0.1057 0.6389 0.3891; 0.1482 0.6429 0.6419; 0.1054 0.6287 0.8860; 0.0910 0.8926 0.1706; 0.1694 0.8998 0.4204; 0.0839 0.9003 0.6616; 0.1691 0.8741 0.8956; 0.4058 0.1181 0.1381; 0.3565 0.1183 0.3872; 0.3945 0.1209 0.6367; 0.3532 0.1124 0.8890; 0.3420 0.3645 0.1552; 0.4158 0.3608 0.4069; 0.3388 0.3649 0.6546; 0.4102 0.3605 0.9054; 0.3975 0.6173 0.1403; 0.3559 0.6172 0.3884; 0.3970 0.6189 0.6372; 0.3549 0.6146 0.8890; 0.3428 0.8639 0.1560; 0.4143 0.8605 0.4062; 0.3406 0.8656 0.6566; 0.4251 0.8567 0.9107; 0.6629 0.1199 0.1359; 0.6067 0.1246 0.3868; 0.6446 0.1424 0.6357; 0.5979 0.1396 0.8893; 0.5950 0.3751 0.1468; 0.6614 0.3803 0.4024; 0.5891 0.3974 0.6609; 0.6582 0.3994 0.9045; 0.6448 0.6199 0.1399; 0.6072 0.6256 0.3874; 0.6496 0.6387 0.6403; 0.6026 0.6394 0.8913; 0.5936 0.8746 0.1496; 0.6592 0.8794 0.4075; 0.5897 0.8957 0.6596; 0.6822 0.9009 0.9108; 0.8592 0.1185 0.3761; 0.8966 0.1221 0.6342; 0.8411 0.1480 0.8742; 0.8412 0.3435 0.1604; 0.9166 0.3621 0.4020; 0.8382 0.3703 0.6484; 0.9030 0.3882 0.8966; 0.8939 0.6071 0.1411; 0.8546 0.6150 0.3918; 0.9027 0.6223 0.6402; 0.8556 0.6508 0.8858; 0.8367 0.8507 0.1630; 0.9128 0.8641 0.4068; 0.8402 0.8635 0.6659"}}, "run_times": ["tighter r²SCAN+rVV10 relaxations of the phases in our DFT code, 4 runs (94 atoms): 53 to 133 s each on 8 vCPUs (AMD EPYC, Intel Xeon).", "one route's r²SCAN+rVV10 relaxations and elastic bands in our DFT code, with starts and steps from PET-MAD, 3 runs (94 atoms): 3,362 to 4,563 s each on 8 vCPUs (AMD EPYC, Intel Xeon).", "a search for paths with PET-MAD, and its r²SCAN+rVV10 saddles in our DFT code, 2 runs: 572 to 1,361 s each on 16 vCPUs (AMD EPYC, Intel Xeon).", "r²SCAN+rVV10 single points in our DFT code, with a search for lower electronic states and Bader charges (94 atoms): 1,557 s on 16 vCPUs (Intel Xeon).", "the phases, bands and saddle relaxed again in r²SCAN, in our DFT code, with steps from PET-MAD (94 atoms): 4,073 s on 8 vCPUs (Intel Xeon).", "tighter r²SCAN relaxations of the phases in our DFT code (94 atoms): 445 s on 8 vCPUs (Intel Xeon).", "r²SCAN single points in our DFT code, with a search for lower electronic states (94 atoms): 821 s on 8 vCPUs (Intel Xeon).", "the phases, bands and saddle relaxed again in PBEsol, in our DFT code, with steps from PET-MAD (94 atoms): 4,668 s on 8 vCPUs (Intel Xeon).", "tighter PBEsol relaxations of the phases in our DFT code (94 atoms): 247 s on 8 vCPUs (Intel Xeon).", "PBEsol single points in our DFT code, with a search for lower electronic states (94 atoms): 397 s on 8 vCPUs (Intel Xeon).", "the phases, bands and saddle relaxed again in LDA, in our DFT code, with steps from PET-MAD (94 atoms): 5,133 s on 8 vCPUs (Intel Xeon).", "tighter LDA relaxations of the phases in our DFT code (94 atoms): 342 s on 8 vCPUs (Intel Xeon).", "LDA single points in our DFT code, with a search for lower electronic states (94 atoms): 254 s on 8 vCPUs (Intel Xeon).", "HSE06 single points in our DFT code, with a search for lower electronic states (94 atoms): 2,796 s on 16 vCPUs (Intel Xeon).", "r²SCAN+rVV10 single points in our DFT code, with a search for lower electronic states and Berry phases (94 atoms): 2,276 s on 16 vCPUs (AMD EPYC 9755).", "r²SCAN single points in our DFT code, with a search for lower electronic states and Berry phases (94 atoms): 2,645 s on 8 vCPUs (Intel Xeon).", "PBEsol single points in our DFT code, with a search for lower electronic states and Berry phases (94 atoms): 769 s on 8 vCPUs (Intel Xeon).", "LDA single points in our DFT code, with a search for lower electronic states and Berry phases (94 atoms): 518 s on 8 vCPUs (Intel Xeon)."]}